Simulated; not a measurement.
{"formula": "Sc2ZrN3", "space_group": "P-3m1", "property": "plasma frequency and Fermi velocity", "method": {"name": "r²SCAN", "program": "The DFT code and BoltzTraP2 26.3.1", "known_error": "In our tests on 28 metals, its plasma frequencies missed the measured ones by 13% in the median and were mostly too high, most of all in the magnets Fe and FeSn, at 1.7 and 2.6 times the measured."}, "notes": ["BoltzTraP2 interpolated the bands from 303 irreducible k-points. The sums over the Fermi surface are at 300 K, without spin–orbit coupling. The plasma frequency is Drude's, unscreened. All electrons are taken to have one mean free path λ, which isn't calculated. Correlations that make electrons heavier are left out."], "caution": "The crystal's structure or ground state is in some doubt; see the notes after the results.", "values": {"plasma_frequency_eV": 4.98, "rms_fermi_velocity_1e5_m_per_s": 8.27, "resistivity_times_mean_free_path_1e-16_ohm_m2": 16.7, "lowest_plasma_frequency_eV": 3.55, "highest_plasma_frequency_eV": 5.56, "resistivity_times_mean_free_path_along_best_axis_1e-16_ohm_m2": 13.6, "resistivity_times_mean_free_path_along_worst_axis_1e-16_ohm_m2": 31.0}, "structure": {"cell": {"a": 3.2, "c": 7.842}, "sites": [["Sc", "2d", "1/3", "2/3", 0.3373], ["Zr", "1a", 0, 0, 0], ["N", "1b", 0, 0, 0.5], ["N", "2d", "1/3", "2/3", 0.8327]], "relaxed_in": "r²SCAN", "starting_structure": "a calculated one from the Open Quantum Materials Database"}, "ground_state": {"method": "r²SCAN", "program": "dft", "energy_above_hull_meV_per_atom": 11, "magnetic_order": "none"}, "notes_on_the_results": {"notes": ["The plasma frequency is 5.56 eV in the ab plane and 3.55 along c, with a root mean square of 4.98. On their own k-mesh, these sums have 0.16 states per eV and atom at the Fermi level.", "The resistivity times λ is 13.6 × 10⁻¹⁶ Ω m² in the ab plane and 31.0 along c, with a harmonic mean of 16.7.", "The remaining notes are on the crystal's structure and ground state.", "The crystal lies 11 meV per atom above another structure of this formula, one from Alexandria in space group Immm."]}, "run_times": {"this_property": ["r²SCAN single point with band energies, 3 runs (6 atoms, 576 k-points): from 8 s (bands at 119 k-points) to 16 s (bands at 320 k-points) on 4 vCPUs (AMD EPYC), summing to 35 s.", "BoltzTraP2, band interpolation and Boltzmann transport, 2 runs (6 atoms, 2 bands): 10 s (119 irreducible k-points) and 10 s (303 irreducible k-points) on 4 vCPUs (AMD EPYC).", "Together these used 3.7 vCPU-minutes."]}}